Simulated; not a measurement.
{"formula": "Ag2CdSiSe2S2", "space_group": "C2", "property": "point defect", "of": {"defect": "Ag vacancy"}, "method": {"name": "r²SCAN supercell at one k-point, searched from several starting structures in PBEsol, corrected for its size, and set against HSE06's band edges", "program": "VASP 6.6.1, with our DFT code for the band edges and the permittivity, and pydefect 0.10.1 for the correction"}, "notes": ["Charges from +1 to −1 were calculated, in a supercell of 48 atoms whose images lie 10.8 Å apart. There, at one mean-value k-point, away from Γ, VASP relaxed six defect structures with PBEsol, and then, with r²SCAN, the best at each charge that the defect held. A relaxation stops, often at its first step in the second functional, once it is predicted to gain under 4 meV more in the first or 8 meV in the second, and that gain is counted. One that runs out of steps may have up to 50 meV left. The size correction (after Kumagai and Oba) uses a static permittivity of 8.7 to 10.2 by axis.", "The remaining notes are on the crystal's structure and ground state.", "r²SCAN puts Cu's and Ag's filled d levels too high, so such a compound's gap is typically 0.6 to 1.1 eV too narrow, and can close."], "caution": "Some of these results are doubtful; see the notes after them.", "values": {"host_band_gap_eV": 1.72, "stable_charges": [0, -1], "transition_levels": [{"charges": "0/-1", "above_valence_band_eV": 0.15, "below_conduction_band_eV": 1.57, "kind": "shallow acceptor"}], "formation_energy_with_fermi_level_at_valence_band_top_eV": {"0": 0.78, "-1": 0.93}, "formation_energy_with_fermi_level_in_mid_gap_eV": 0.07, "growth_for_these_energies": {"favours_the_defect": "most", "chemical_potentials_from_elements_at_0_K_eV": {"Ag": -0.23}, "in_equilibrium_with": ["the phases into which the crystal would decompose, in its place", "elemental Se", "solid CdSe from the Materials Project", "solid SiS₂ from the Materials Project", "solid Ag₈SiSe₆ from Alexandria", "solid Ag₂CdSiS₄ (structure by analogy)"]}, "opposite_growth": {"chemical_potentials_from_elements_at_0_K_eV": {"Ag": 0.0}, "in_equilibrium_with": ["the phases into which the crystal would decompose, in its place", "elemental Ag"], "adds_to_formation_energy_eV": 0.23}}, "structure": {"cell": {"a": 13.061, "b": 5.675, "c": 5.685, "beta": 115.06}, "sites": [["Ag", "4c", 0.2498, 0, 0.2875], ["Cd", "2a", 0, 0.5184, 0], ["Si", "2b", 0, 0.0255, 0.5], ["Se", "4c", 0.1207, 0.7959, 0.8344], ["S", "4c", 0.1065, 0.2337, 0.3819]], "relaxed_in": "r²SCAN", "starting_structure": "a calculated one from the Open Quantum Materials Database"}, "ground_state": {"method": "r²SCAN", "program": "our DFT code", "energy_above_hull_meV_per_atom": 33, "magnetic_order": "none"}, "notes_on_the_results": {"notes": ["Aligned by the mean electrostatic potential, HSE06's valence-band top lies 0.44 eV below r²SCAN's, and its conduction-band bottom 0.20 eV above r²SCAN's, whose gap is 1.08 eV with the supercell's settings. Unless it is said below, a deep level stays put while those edges move, so its depth changes by that edge's shift.", "The level (0/−1) is shallow: no deeper state of its hole was found by a search that began in PBEsol, and a hydrogen-like model with a calculated band mass of 1 free-electron masses binds it by roughly 0.15 eV.", "At a charge of −1, its 2 nearest S (at first 2.52 Å away) move about 0.15 Å inwards, and its 2 nearest Se (at first 2.67 Å away) move about 0.2 Å inwards.", "These energies put the crystal 33 meV per atom above its competing phases of other formulas, so it is taken as level with them, which narrows the chemical potentials' range or fixes them.", "With the Fermi level less than 0.79 eV below the conduction-band bottom its energy is below zero, so it would form until it had pushed the Fermi level back."], "on_the_method": {"known_error": "This sort of defect wasn't checked systematically, but donors' levels deeper than 0.1 eV were 0.4 eV from measured ones on average, and anion vacancies' 0.6 eV; formation energies were 0.5 eV off for Schottky and Frenkel pairs, nearly all in halides, and a like calculation of neutral oxygen vacancies was 0.8 eV off."}}, "run_times": {"this_property": ["Our DFT code, r²SCAN single point (8 atoms, 48 k-points): 9 s on 4 vCPUs (Intel Xeon 6975P-C).", "Our DFT code, HSE06 single point with band energies (8 atoms, 75 k-points, bands at 2 k-points): 75 s on 16 vCPUs (AMD EPYC).", "Our DFT code, r²SCAN single point with band energies (8 atoms, 5×5×5 k-mesh, bands at 4 k-points): 21 s on 4 vCPUs (AMD EPYC).", "Our DFT code, r²SCAN DFPT Γ-point phonons, permittivity and Born charges with their ground state (8 atoms, 128 k-points, further k-points of its own for the field's response): 4.7 min on 16 vCPUs (Intel Xeon).", "pydefect, finite-size charge corrections, 5 runs: 3 s each on 4 vCPUs (AMD EPYC), summing to 15 s.", "Its runs, timed or not, include those on the perfect crystal, and any on an element, but not those behind its hull of competing phases."]}}